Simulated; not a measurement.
{"formula": "Ti4ZnPN2", "space_group": "P-6m2", "property": "plasma frequency and Fermi velocity", "method": {"name": "r²SCAN", "program": "The DFT code and BoltzTraP2 26.3.1", "known_error": "In our tests on 28 metals, its plasma frequencies missed the measured ones by 13% in the median and were mostly too high, most of all in the magnets Fe and FeSn, at 1.7 and 2.6 times the measured."}, "notes": ["BoltzTraP2 interpolated the bands from 192 irreducible k-points. The sums over the Fermi surface are at 300 K, without spin–orbit coupling. The plasma frequency is Drude's, unscreened. All electrons are taken to have one mean free path λ, which isn't calculated. Correlations that make electrons heavier are left out."], "values": {"plasma_frequency_eV": 2.98, "rms_fermi_velocity_1e5_m_per_s": 3.37, "resistivity_times_mean_free_path_1e-16_ohm_m2": 19.4, "lowest_plasma_frequency_eV": 2.29, "highest_plasma_frequency_eV": 3.27, "resistivity_times_mean_free_path_along_best_axis_1e-16_ohm_m2": 16.2, "resistivity_times_mean_free_path_along_worst_axis_1e-16_ohm_m2": 32.0}, "structure": {"cell": {"a": 3.077, "c": 12.289}, "sites": [["Ti", "2g", 0, 0, 0.36], ["Ti", "2h", "1/3", "2/3", 0.1772], ["Zn", "1a", 0, 0, 0], ["P", "1d", "1/3", "2/3", 0.5], ["N", "2i", "2/3", "1/3", 0.2642]], "relaxed_in": "r²SCAN", "starting_structure": "a calculated one from the Open Quantum Materials Database"}, "ground_state": {"method": "r²SCAN", "program": "dft", "energy_above_hull_meV_per_atom": 109, "magnetic_order": "none"}, "notes_on_the_results": {"notes": ["The plasma frequency is 3.27 eV in the ab plane and 2.29 along c, with a root mean square of 2.98. On their own k-mesh, these sums have 0.38 states per eV and atom at the Fermi level.", "The resistivity times λ is 16.2 × 10⁻¹⁶ Ω m² in the ab plane and 32.0 along c, with a harmonic mean of 19.4."]}, "run_times": {"this_property": ["r²SCAN single point with band energies, 2 runs (8 atoms, 676 k-points): 21 s (bands at 81 k-points) and 24 s (bands at 192 k-points) on 4 vCPUs (Intel Xeon).", "r²SCAN single point with band energies (8 atoms, 676 k-points, bands at 320 k-points): 21 s on 16 vCPUs (Intel Xeon).", "BoltzTraP2, band interpolation and Boltzmann transport, 2 runs (8 atoms, 7 bands): 4 s (192 irreducible k-points) and 5 s (81 irreducible k-points) on 4 vCPUs (AMD EPYC).", "Together these used 9.2 vCPU-minutes."]}}